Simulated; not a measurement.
{"material": "amorphous SiO₂/largely crystalline HfO₂ with an oxide layer of 75% Gd and 25% Sr", "family": "dipole layers between amorphous silica and largely crystalline hafnia", "design": {"dopant": "Sr", "codopant": "Gd", "share": 75}, "added_cations_1e14_per_cm2": {"Gd": 5.44, "Sr": 1.81}, "method": "Learned potentials made this structure. NEP89 quenched the two films, and PET-MAD relaxed them, and then, with every mass set to 25 u, melted the middle of the stack at 5000 K, held it at 3200 K for 4.5 ps, cooled it to 1400 K in 9 ps and then to 100 K, and relaxed it. r²SCAN in VASP at 420 eV (PAW, Γ point, dipole correction) then relaxed it for up to 12 steps, towards 0.12 eV/Å. Atoms tagged 0 stayed where the potentials put them, and those tagged 2 moved as one body. A threshold shift is the vacuum step of a blank, which is the same stack with a layer of HfO₂, less this stack's. The learned potential is poor for open 4f shells, so it melted Y in place of Gd, and only the DFT relaxation tells the two apart. There Gd is trivalent, with its 4f electrons held in the core, so their levels are left out of the gap. Our DFT code has no PAW file of Eu, Gd or Yb with 4f in the core, so VASP calculated these cells. The undoped ones are our DFT code's.", "check_against_measurements": "This method missed its check: for six elements, differences between mean shifts were 0.32 V off, where 0.25 was allowed and predicting no change gives 0.44. That supports a large change's direction, and not its size. The other quantities are unchecked. Measured with Gd alone, in other stacks: about −0.35 V from a cap of unknown dose, though +0.11 V without the gate's silicon overlayer (Caraveo-Frescas et al., Applied Physics Letters, 2012). Measured with Sr alone, in other stacks: the most negative of five caps of unknown dose (Kirsch et al., Applied Physics Letters, 2008), whose shifts were 0.25 to 0.6 V in size (Sivasubramani et al., VLSI Symposium 2007).", "limits": "There is no silicon channel, gate metal or fixed charge, and the layer was put at the interface by hand. The potentials have no explicit long-range electrostatics. PET-MAD's energies favour large dipoles more than r²SCAN's do, so it probably exaggerates differences between layers. The slab's free faces can set its gap. The melt's height is fixed by an assumed volume for each oxide, which the added thickness mostly repeats.", "note": "This is one small glass. Its step scatters from glass to glass by 0.6 to 1.2 V, depending on the layer, so only the mean of many is a prediction. A state's shares are of its weight inside VASP's PAW spheres, and another division would give other shares.", "zero_of_the_shifts": "The blank only adds HfO₂ to HfO₂, which should shift nothing, yet its vacuum step lies 0.26 ± 0.05 V from that of the stack with no layer, for an unknown cause. So the zero of these shifts is unsure by about that much, and those from the blank were mostly more negative than the measured ones.", "threshold_shift_of_all_cells_V": {"mean": -0.618, "standard_error": 0.074, "cells": 128, "mean_from_the_stack_with_no_layer": -0.353}, "r2SCAN": {"vacuum_step_hafnia_less_silica_eV": -0.652, "slab_gap_eV": 3.957, "highest_filled_state_shares": {"O": 0.92, "Si": 0.0, "Hf": 0.05, "Gd": 0.02, "Sr": 0.0}, "lowest_empty_state_shares": {"O": 0.32, "Si": 0.11, "Hf": 0.06, "Gd": 0.49, "Sr": 0.02}, "threshold_shift_V": -1.347, "largest_force_left_eV_per_angstrom": 0.234, "dopants": {"Gd": {"effective_coordination_number": 4.68, "oxygen_bond_angstrom": 2.237, "share_of_its_oxygens_on_Si": 0.29, "share_of_its_oxygens_on_Hf": 0.71}, "Sr": {"effective_coordination_number": 5.44, "oxygen_bond_angstrom": 2.563, "share_of_its_oxygens_on_Si": 0.3, "share_of_its_oxygens_on_Hf": 0.9}}, "Si_O_Si_bridges": 44, "oxygens_on_one_Si": 8, "O_O_bonds": 0}, "HSE06_on_that_structure": {"slab_gap_eV": 4.882}, "structure_from_the_learned_potentials": {"cell_angstrom": [10.5, 10.5, 29.0], "elements": "O O O O Si O O Si O O O Si O O Si O O Si O O O O O O O O O O Si O Si O Si O O Si O Si O O O O Si O Si O O Si O O Si Si Si O O Si O O O O O Si Si O Si Si O Si Si Si O O O O O O O O O O O Hf Hf O Hf Hf O O O O O O O O O O O O O Hf O Hf O Hf O O O Hf O O O O Hf O O O O O Hf O Hf O Hf Hf Hf Hf Hf Hf Hf Hf O O O Hf Hf O O Hf O O O Hf O Hf O O Gd O Gd Sr Gd O O O Gd O Gd Gd O O O O Sr", "tags": "1011110101001111001100110100100110001000100101010101011100000001010010011121111122212121112221212222221212111222111122121121111121221222222211121111111111111111111", "positions_angstrom": [[1.152, 2.157, 9.496], [8.316, 8.392, 5.282], [4.114, 4.551, 12.443], [6.238, 3.214, 10.882], [1.443, 2.663, 10.991], [6.436, 2.476, 14.92], [6.318, 6.711, 5.103], [6.802, 1.76, 11.16], [1.421, 1.264, 5.357], [6.505, 0.658, 10.007], [6.534, 1.057, 5.782], [5.37, 5.598, 5.795], [5.067, 8.884, 10.048], [4.139, 5.108, 9.55], [8.788, 5.956, 13.162], [8.607, 4.543, 12.2], [9.181, 1.003, 5.424], [1.27, 0.757, 8.654], [8.49, 0.946, 14.124], [0.183, 2.965, 11.954], [0.269, 9.429, 5.558], [5.67, 9.144, 5.59], [8.869, 7.24, 12.125], [3.262, 7.48, 8.956], [2.613, 5.385, 7.398], [6.748, 6.576, 10.756], [7.86, 4.992, 7.96], [8.038, 2.604, 7.14], [3.458, 5.088, 11.053], [3.978, 0.631, 5.558], [2.709, 4.539, 6.014], [9.231, 6.278, 9.765], [3.73, 8.026, 10.436], [3.137, 3.019, 6.311], [5.168, 0.045, 7.856], [8.206, 8.943, 8.182], [1.452, 10.128, 9.786], [0.126, 0.5, 5.941], [1.202, 4.577, 5.422], [2.591, 0.856, 7.727], [2.137, 1.363, 11.754], [9.595, 8.329, 7.604], [6.825, 8.054, 5.865], [3.512, 6.724, 11.391], [2.78, 1.459, 6.226], [3.904, 0.678, 10.082], [8.992, 4.563, 5.62], [8.201, 7.226, 10.595], [10.44, 6.802, 5.63], [6.269, 1.134, 12.565], [10.389, 5.257, 6.102], [2.619, 0.096, 10.855], [3.793, 6.082, 8.239], [2.16, 4.117, 10.936], [9.406, 3.698, 9.784], [6.918, 1.147, 14.064], [3.939, 5.173, 5.126], [8.042, 10.459, 7.617], [7.034, 8.044, 7.494], [0.086, 0.824, 7.553], [4.993, 6.322, 7.196], [9.786, 8.22, 5.988], [7.77, 4.099, 6.61], [8.184, 8.677, 9.793], [9.235, 4.966, 8.829], [5.197, 10.416, 9.455], [6.305, 4.276, 5.952], [5.329, 0.082, 6.232], [9.229, 3.296, 11.334], [7.97, 1.132, 6.505], [10.423, 5.112, 7.737], [2.998, 9.148, 11.516], [1.993, 8.973, 17.926], [4.656, 5.497, 18.059], [5.78, 7.066, 23.842], [9.922, 6.986, 20.252], [9.846, 3.547, 20.257], [2.266, 1.698, 18.152], [1.933, 10.468, 19.98], [0.756, 3.418, 15.221], [8.542, 1.814, 22.08], [1.822, 8.811, 23.469], [4.408, 0.062, 22.369], [5.982, 10.476, 14.826], [9.656, 3.564, 22.369], [8.832, 3.524, 18.509], [5.82, 5.309, 21.886], [7.141, 7.031, 19.909], [9.928, 0.164, 20.205], [7.396, 8.716, 18.086], [8.222, 7.06, 23.895], [2.97, 0.062, 23.893], [3.293, 5.312, 22.081], [3.654, 10.492, 16.299], [0.529, 7.064, 23.841], [4.946, 3.529, 20.095], [5.78, 3.562, 23.844], [0.572, 8.81, 21.884], [2.97, 3.562, 23.897], [1.822, 5.312, 23.469], [8.221, 0.061, 23.893], [7.074, 8.811, 23.47], [4.648, 8.812, 18.218], [1.822, 1.81, 23.469], [4.656, 7.09, 20.314], [0.57, 5.312, 21.882], [4.893, 1.68, 17.976], [0.905, 8.703, 19.669], [10.098, 5.27, 18.222], [3.293, 1.813, 22.08], [8.544, 8.811, 22.08], [8.542, 5.313, 22.079], [10.411, 5.206, 16.04], [1.902, 3.692, 19.737], [4.094, 7.707, 15.35], [7.085, 10.426, 19.961], [8.221, 3.563, 23.896], [5.82, 1.804, 21.887], [8.648, 7.061, 18.521], [0.57, 1.803, 21.885], [4.76, 1.651, 15.851], [10.084, 1.84, 18.13], [7.073, 1.81, 23.471], [5.946, 8.718, 19.691], [3.318, 10.42, 18.374], [5.766, 5.498, 19.75], [0.905, 1.743, 19.696], [0.802, 5.358, 19.852], [4.407, 3.563, 22.373], [5.899, 1.615, 19.777], [2.97, 7.061, 23.894], [5.821, 8.81, 21.886], [9.853, 8.739, 18.413], [9.658, 0.063, 22.368], [7.073, 5.312, 23.471], [3.293, 8.812, 22.079], [0.53, 3.564, 23.838], [4.408, 7.064, 22.37], [5.78, 0.063, 23.842], [0.529, 0.062, 23.841], [7.37, 4.924, 18.559], [8.637, 10.48, 18.603], [8.863, 3.708, 16.435], [9.658, 7.062, 22.367], [7.311, 5.902, 13.852], [7.546, 2.024, 18.73], [3.944, 9.509, 14.469], [8.704, 0.154, 16.646], [2.728, 3.577, 14.333], [7.758, 8.78, 15.644], [3.244, 7.198, 17.341], [4.571, 0.084, 20.171], [1.741, 5.707, 16.523], [4.051, 3.54, 16.04], [3.485, 3.555, 18.224], [1.939, 6.902, 19.468], [6.265, 4.976, 12.032], [9.714, 1.822, 15.755], [8.684, 6.61, 16.532], [10.033, 5.864, 14.142], [8.413, 1.922, 11.359], [3.53, 1.622, 14.275], [6.64, 4.913, 16.096]]}, "structure_after_r2SCAN": {"cell_angstrom": [10.5, 10.5, 29.0], "elements": "O O O O Si O O Si O O O Si O O Si O O Si O O O O O O O O O O Si O Si O Si O O Si O Si O O O O Si O Si O O Si O O Si Si Si O O Si O O O O O Si Si O Si Si O Si Si Si O O O O O O O O O O O Hf Hf O Hf Hf O O O O O O O O O O O O O Hf O Hf O Hf O O O Hf O O O O Hf O O O O O Hf O Hf O Hf Hf Hf Hf Hf Hf Hf Hf O O O Hf Hf O O Hf O O O Hf O Hf O O Gd O Gd Sr Gd O O O Gd O Gd Gd O O O O Sr", "tags": "1011110101001111001100110100100110001000100101010101011100000001010010011121111122212121112221212222221212111222111122121121111121221222222211121111111111111111111", "positions_angstrom": [[1.173, 2.149, 9.498], [8.316, 8.392, 5.282], [4.167, 4.521, 12.407], [6.32, 3.137, 11.02], [1.503, 2.654, 10.991], [6.723, 2.267, 14.757], [6.318, 6.711, 5.103], [6.907, 1.666, 11.129], [1.421, 1.264, 5.357], [6.557, 0.653, 9.914], [6.534, 1.057, 5.782], [5.37, 5.598, 5.795], [5.101, 8.862, 10.028], [4.19, 5.108, 9.527], [8.99, 5.865, 13.101], [8.675, 4.489, 12.136], [9.181, 1.003, 5.424], [1.27, 0.757, 8.654], [8.795, 0.787, 13.922], [0.231, 2.956, 11.919], [0.269, 9.429, 5.558], [5.67, 9.144, 5.59], [9.016, 7.193, 12.107], [3.262, 7.474, 8.949], [2.613, 5.385, 7.398], [6.803, 6.608, 10.837], [7.86, 4.992, 7.96], [8.038, 2.604, 7.14], [3.508, 5.069, 11.031], [3.978, 0.631, 5.558], [2.709, 4.539, 6.014], [9.245, 6.28, 9.746], [3.756, 8.014, 10.423], [3.137, 3.019, 6.311], [5.168, 0.045, 7.856], [8.206, 8.943, 8.182], [1.489, 10.127, 9.78], [0.126, 0.5, 5.941], [1.202, 4.577, 5.422], [2.591, 0.856, 7.727], [2.182, 1.351, 11.751], [9.595, 8.329, 7.604], [6.825, 8.054, 5.865], [3.558, 6.704, 11.373], [2.78, 1.459, 6.226], [3.952, 0.664, 10.094], [8.992, 4.563, 5.62], [8.261, 7.235, 10.617], [10.44, 6.802, 5.63], [6.482, 0.861, 12.47], [10.389, 5.257, 6.102], [2.657, 0.087, 10.857], [3.793, 6.082, 8.239], [2.215, 4.105, 10.884], [9.425, 3.677, 9.735], [7.22, 0.933, 13.931], [3.939, 5.173, 5.126], [8.042, 10.459, 7.617], [7.034, 8.044, 7.494], [0.086, 0.824, 7.553], [4.993, 6.322, 7.196], [9.786, 8.22, 5.988], [7.77, 4.099, 6.61], [8.215, 8.677, 9.796], [9.235, 4.966, 8.829], [5.228, 10.4, 9.447], [6.305, 4.276, 5.952], [5.329, 0.082, 6.232], [9.286, 3.237, 11.276], [7.97, 1.132, 6.505], [10.423, 5.112, 7.737], [3.039, 9.128, 11.492], [2.521, 8.596, 17.767], [5.255, 5.18, 17.916], [6.327, 6.694, 23.658], [10.45, 6.599, 20.065], [10.351, 3.193, 20.067], [2.766, 1.346, 18.016], [2.446, 10.088, 19.794], [1.06, 3.196, 15.018], [9.09, 1.443, 21.895], [2.37, 8.44, 23.284], [4.956, -0.309, 22.185], [6.322, 10.259, 14.722], [10.204, 3.193, 22.184], [9.361, 3.156, 18.306], [6.368, 4.937, 21.702], [7.668, 6.714, 19.779], [10.442, -0.191, 20.019], [7.911, 8.34, 17.962], [8.769, 6.689, 23.71], [3.517, -0.31, 23.708], [3.841, 4.941, 21.896], [3.99, 10.195, 16.099], [1.076, 6.692, 23.656], [5.522, 3.175, 19.954], [6.327, 3.19, 23.659], [1.119, 8.439, 21.699], [3.518, 3.19, 23.712], [2.369, 4.94, 23.284], [8.768, -0.31, 23.708], [7.622, 8.439, 23.285], [5.182, 8.501, 18.002], [2.37, 1.438, 23.284], [5.19, 6.743, 20.131], [1.118, 4.941, 21.698], [5.369, 1.294, 17.826], [1.432, 8.317, 19.479], [10.691, 4.87, 17.971], [3.84, 1.442, 21.895], [9.092, 8.44, 21.895], [9.089, 4.941, 21.894], [10.789, 4.935, 15.824], [2.376, 3.307, 19.621], [4.76, 7.429, 15.173], [7.612, 10.078, 19.75], [8.768, 3.192, 23.712], [6.368, 1.432, 21.702], [9.148, 6.712, 18.381], [1.117, 1.432, 21.7], [5.051, 1.411, 15.675], [10.57, 1.456, 17.938], [7.62, 1.439, 23.286], [6.449, 8.379, 19.523], [3.823, 10.073, 18.206], [6.345, 5.168, 19.612], [1.394, 1.358, 19.524], [1.28, 4.968, 19.681], [4.955, 3.192, 22.188], [6.433, 1.24, 19.6], [3.518, 6.69, 23.709], [6.368, 8.438, 21.702], [10.372, 8.384, 18.254], [10.206, -0.309, 22.183], [7.62, 4.94, 23.286], [3.84, 8.44, 21.895], [1.077, 3.192, 23.654], [4.956, 6.692, 22.185], [6.328, -0.308, 23.658], [1.076, -0.309, 23.656], [7.966, 4.609, 18.471], [9.156, 10.116, 18.397], [9.278, 3.368, 16.262], [10.206, 6.691, 22.183], [7.556, 5.857, 13.886], [8.041, 1.708, 18.548], [4.332, 9.208, 14.267], [9.128, -0.256, 16.436], [3.066, 3.63, 14.412], [7.886, 8.372, 15.561], [3.787, 6.84, 17.149], [5.103, -0.291, 19.999], [2.215, 5.452, 15.956], [4.518, 3.331, 16.018], [4.052, 3.196, 18.209], [2.433, 6.475, 19.213], [6.336, 4.976, 12.129], [10.142, 1.463, 15.522], [9.122, 6.268, 16.412], [10.299, 5.671, 13.969], [8.524, 1.834, 11.246], [3.81, 1.556, 14.191], [7.044, 4.542, 16.044]]}, "run_times": ["melt and quench of 2 cells with the learned potential PET-MAD, 64 runs (163 atoms): 2,127 to 6,183 s each on 4 vCPUs (AMD EPYC, Intel Xeon).", "r²SCAN relaxation in VASP, 128 runs (163 atoms): 764 to 6,133 s each on 16 vCPUs (AMD EPYC, Intel Xeon).", "HSE06 single point in VASP, 4 runs (163 atoms): 1,410 to 1,821 s each on 16 vCPUs (AMD EPYC, Intel Xeon)."]}